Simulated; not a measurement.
{"material": "amorphous Fe₆₈B₁₂Ni₁₂C₈", "nominal_atomic_percent": {"B": 12.0, "C": 8.0, "Fe": 68.0, "Ni": 12.0}, "how_its_cells_were_made": "The learned potential PET-OMat-S 1.0 cooled 4 melts of about 100 atoms (starting temperature 2600 to 2900 K) at 71 to 80 K/ps, with its pressure corrected to DFT's, to 45% of their starting temperature, and then to 300 K in a few ps. VASP, in r²SCAN at one k-point, with collinear spin from a ferromagnetic start, then relaxed each glass's atoms and volume at 0 K. So fast a quench leaves more disorder than a real glass has, and the composition may really crystallise or unmix.", "cell": "Number 2 of 4. One cell's values scatter about the glass's.", "atoms_in_the_cell": {"B": 12, "C": 8, "Fe": 68, "Ni": 12}, "structure": {"method": "A learned potential's quench, relaxed in r²SCAN by VASP.", "cubic_cell_side_angstrom": 10.166, "positions_angstrom": {"B": [[8.49, 5.02, 7.33], [1.88, 8.62, 8.68], [4.33, 3.01, 2.98], [1.88, 1.68, 1.72], [8.96, 3.93, 3.58], [5.24, 7.94, 4.31], [5.81, 8.22, 7.82], [4.37, 0.44, 9.52], [4.63, 3.51, 0.72], [6.17, 8.4, 1.15], [8.25, 8.72, 5.26], [10.14, 0.85, 9.44]], "C": [[6.79, 5.41, 4.84], [6.4, 1.9, 7.97], [7.5, 1.4, 4.48], [8.35, 0.6, 1.66], [3.02, 8.16, 2.28], [0.82, 3.21, 6.75], [9.71, 3.79, 0.24], [1.46, 4.56, 2.9]], "Fe": [[6.36, 4.7, 0.16], [2.99, 4.46, 4.02], [8.93, 7.41, 3.88], [6.79, 8.25, 3.09], [0.03, 0.64, 1.35], [2.49, 7.68, 0.41], [0.69, 3.78, 4.72], [8.51, 2.11, 0.29], [8.32, 1.14, 8.15], [8.33, 2.05, 2.88], [0.41, 8.96, 0.03], [2.8, 6.42, 8.49], [6.33, 2.99, 1.84], [8.45, 4.46, 1.5], [8.92, 3.11, 6.18], [9.71, 3.39, 8.46], [6.82, 7.22, 5.58], [0.52, 7.02, 8.78], [8.42, 8.88, 1.29], [4.42, 9.63, 3.37], [8.84, 5.42, 9.39], [7.26, 3.57, 8.38], [6.37, 9.38, 9.54], [4.13, 1.44, 1.51], [5.66, 1.54, 3.64], [8.52, 8.09, 9.14], [0.54, 0.92, 3.59], [4.77, 3.36, 5.09], [6.61, 1.97, 6.11], [2.91, 5.44, 6.2], [10.04, 5.57, 2.92], [7.08, 3.58, 4.24], [9.16, 7.22, 6.77], [2.72, 0.08, 7.26], [2.31, 6.23, 2.32], [2.18, 4.04, 8.27], [0.92, 6.48, 4.86], [5.51, 0.22, 7.58], [4.9, 4.91, 2.37], [0.17, 8.96, 5.29], [5.82, 2.03, 9.77], [0.87, 1.32, 5.83], [0.47, 5.23, 6.98], [4.77, 7.21, 2.23], [4.2, 0.97, 5.53], [7.57, 9.08, 7.18], [0.72, 8.35, 2.79], [5.2, 7.07, 9.77], [4.94, 5.91, 4.67], [7.01, 6.39, 8.19], [0.31, 3.12, 2.28], [1.14, 5.06, 0.17], [3.92, 8.69, 8.6], [4.38, 8.69, 6.04], [2.31, 9.69, 4.75], [6.46, 0.36, 1.56], [8.58, 9.9, 3.48], [0.12, 9.61, 7.79], [7.13, 5.81, 3.0], [1.26, 1.75, 8.03], [6.39, 9.8, 5.0], [8.7, 5.32, 5.16], [3.33, 2.52, 9.66], [4.5, 2.54, 7.53], [1.88, 7.8, 6.69], [3.14, 7.43, 4.25], [4.78, 4.67, 8.5], [2.71, 3.57, 1.73]], "Ni": [[2.64, 2.92, 6.05], [2.32, 0.25, 9.79], [8.74, 0.61, 5.74], [6.43, 4.67, 6.51], [2.8, 1.83, 3.69], [7.34, 6.78, 0.84], [3.64, 5.3, 0.29], [4.83, 6.62, 7.13], [2.31, 9.95, 2.14], [1.0, 2.5, 0.07], [4.34, 9.24, 0.88], [9.81, 6.91, 1.01]]}}, "density": {"method": "The volume that VASP's r²SCAN gave after the learned potential's quench.", "known_error": "Against 31 measured amorphous metals it was 3% high on average, and its root-mean-square error in a change was 9%.", "g_per_cm3": 7.47}}